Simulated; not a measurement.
{"formula": "NiSi", "space_group": "Pnma", "property": "dilute substitutional solute", "of": {"solute": "Sn"}, "method": {"name": "r²SCAN supercell, relaxed in a fixed cell and corrected for its strain", "program": "dft", "known_error": "In pure non-magnetic metals, plain r²SCAN missed 22 measured heats of solution by 0.13 eV on average and up to 0.5, 32 changes of volume by 0.6 Å³ and up to 3.8, with transition metals' the worst, and 18 bindings with a vacancy by 0.07 eV and up to 0.2, and all three heats at saturation were 0.3 to 0.7 eV too high; no compound was checked."}, "notes": ["One atom of Sn took the place of one of Si or Ni in a supercell of 64 atoms that repeats every 10.1 Å, and the atoms were relaxed in the fixed cell. Each of two unlike sites was calculated.", "No site between the atoms was calculated. Each relaxation kept its starting symmetry, so a lower form with less would have been missed. Zero-point motion and the entropy of vibrations are left out."], "caution": "Some of these results are doubtful; see the notes after them.", "values": {"replaces": "Si", "heat_of_solution_from_its_element_eV": 1.08, "chemical_potential_of_the_replaced_atom_for_that_heat_from_its_element_eV": -0.31, "heat_of_solution_at_saturation_eV": 1.08, "change_of_volume_Å3_per_solute_atom": 9.1}, "structure": {"cell": {"a": 5.104, "b": 3.354, "c": 5.558}, "sites": [["Ni", "4c", 0.0078, 0.25, 0.1888], ["Si", "4c", 0.1787, 0.25, 0.5841]], "relaxed_in": "r²SCAN", "starting_structure": "a measured one from the Crystallography Open Database"}, "ground_state": {"method": "r²SCAN", "program": "dft", "energy_above_hull_meV_per_atom": 0, "magnetic_order": "none"}, "notes_on_the_results": {"notes": ["Its heat of solution on Si is 1.08 eV, counted from grey Sn (space group Fd-3m). That is for the growth of the host that favours the solute most, with a chemical potential, counted from the element at 0 K, of −0.31 eV for Si, in equilibrium with solid Ni₂Si from the Materials Project. It would be 3.66 eV on Ni, in the growth that favours each. None of the compounds of Sn that were calculated would form first in that growth, so the heat at saturation is the same. The higher that is, the less dissolves. r²SCAN puts grey tin about 0.1 eV too low beside the metal, which raises a heat that is counted from it.", "Relaxing moves the nearest atoms: 6 Ni by 0.14 Å outwards on average; 2 Si by 0.07 Å outwards on average. By the cell's stress and the host's bulk modulus, each atom of Sn would swell the crystal by 9.1 Å³, or 77% of a mean atom's volume. For the fixed cell's strain, 0.04 eV has been taken off its energy there. For so large a misfit, larger cells changed the heats by up to 0.2 eV in our tests. No moment was put on the solute.", "The remaining notes are on the crystal's structure and ground state.", "Learned potentials relaxed some other structures of this formula and put them higher, and DFT didn't calculate them, so one may still be lower."]}, "run_times": {"this_property": ["Choice of a supercell: 2 s on 16 vCPUs (Intel Xeon).", "r²SCAN single point, 6 runs: from 8 s (8 atoms, 1,536 k-points) to 3.7 min (64 atoms, 192 k-points) on 16 vCPUs (AMD EPYC), summing to 10 min.", "r²SCAN single point (8 atoms, 1,536 k-points): 13 s on 4 vCPUs (AMD EPYC).", "r²SCAN relaxation in a fixed cell, 4 runs (64 atoms, 3×3×3 k-mesh): from 49 s (4 steps) to 72 s (6 steps) on 16 vCPUs (AMD EPYC), summing to 4.1 min.", "Together these used 3.8 vCPU-hours.", "Its runs, timed or not, include those on the perfect crystal, but not any shared ones behind its elements' energies and its competing phases."]}}